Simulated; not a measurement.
{"material": "amorphous Mg₄₅Ca₃₆Zr₁₉", "nominal_atomic_percent": {"Ca": 36.0, "Mg": 45.0, "Zr": 19.0}, "how_its_cells_were_made": "The learned potential PET-MAD-S 1.6 cooled 6 melts of about 100 atoms (starting temperature 1900 to 2000 K) at 20 to 22 K/ps, with its pressure corrected to DFT's, to 45% of their starting temperature, and then to 300 K in a few ps. VASP, in r²SCAN at one k-point, without spin, then relaxed each glass's atoms and volume at 0 K. So fast a quench leaves more disorder than a real glass has, and the composition may really crystallise or unmix.", "caution": "Some of these results are doubtful; see the notes after them.", "cell": "Number 6 of 6. One cell's values scatter about the glass's.", "atoms_in_the_cell": {"Ca": 36, "Mg": 45, "Zr": 19}, "structure": {"method": "A learned potential's quench, relaxed in r²SCAN by VASP.", "cubic_cell_side_angstrom": 14.372, "positions_angstrom": {"Ca": [[13.1, 4.44, 6.36], [11.96, 14.11, 0.18], [3.76, 12.69, 1.9], [3.29, 1.36, 4.67], [12.79, 4.35, 14.11], [6.35, 1.63, 2.33], [0.89, 1.02, 1.67], [10.4, 2.03, 12.01], [12.47, 13.12, 4.06], [1.07, 6.91, 1.03], [1.46, 12.28, 12.79], [7.07, 3.54, 13.59], [4.73, 3.97, 8.38], [9.63, 2.69, 5.08], [14.23, 1.62, 12.29], [3.67, 3.97, 1.84], [4.37, 12.18, 5.86], [11.42, 5.68, 2.94], [0.29, 10.74, 9.08], [14.34, 10.73, 1.66], [7.9, 5.04, 2.75], [5.46, 8.9, 11.52], [9.5, 14.34, 2.99], [3.97, 0.99, 13.68], [10.68, 10.77, 14.24], [12.75, 13.32, 10.42], [2.94, 8.61, 7.89], [2.78, 5.57, 5.46], [0.99, 13.76, 7.3], [3.93, 11.82, 9.7], [3.61, 9.42, 0.25], [2.51, 9.48, 4.11], [2.65, 0.75, 10.23], [6.53, 0.04, 10.8], [5.04, 7.07, 2.8], [7.86, 13.71, 14.18]], "Mg": [[9.97, 12.96, 11.72], [0.37, 4.16, 3.11], [9.84, 2.73, 1.14], [4.49, 3.58, 11.62], [9.02, 8.16, 1.37], [1.6, 3.78, 10.51], [1.87, 3.82, 13.56], [6.76, 0.22, 5.25], [5.59, 9.01, 5.82], [12.03, 7.8, 0.38], [14.19, 7.37, 4.01], [4.76, 0.71, 7.69], [6.52, 10.22, 8.48], [9.73, 5.65, 5.96], [12.12, 12.36, 7.4], [7.08, 13.09, 7.95], [14.18, 7.79, 6.98], [9.13, 11.0, 2.79], [6.66, 7.0, 14.2], [9.73, 0.17, 9.17], [13.83, 9.35, 12.8], [2.13, 8.99, 11.45], [9.51, 13.62, 6.29], [11.58, 9.26, 3.04], [13.61, 2.05, 8.96], [3.93, 6.11, 13.44], [13.74, 10.36, 5.5], [7.66, 11.21, 5.56], [9.68, 5.64, 14.1], [1.76, 2.73, 7.42], [12.24, 2.21, 2.91], [4.96, 12.12, 12.94], [7.09, 10.24, 0.16], [6.06, 10.01, 3.07], [10.48, 10.62, 5.58], [1.34, 12.81, 4.19], [3.48, 6.34, 10.45], [6.76, 12.77, 2.92], [6.06, 3.35, 5.36], [7.84, 11.07, 11.4], [11.85, 0.99, 6.83], [1.14, 5.69, 8.49], [14.36, 1.56, 5.0], [0.67, 6.23, 12.14], [11.57, 7.78, 5.58]], "Zr": [[5.9, 7.18, 8.48], [12.86, 4.74, 10.35], [11.63, 9.32, 8.19], [13.74, 7.85, 9.98], [8.62, 8.15, 4.33], [7.76, 1.88, 7.61], [8.63, 8.46, 7.01], [7.92, 5.04, 8.26], [9.52, 11.24, 8.72], [11.61, 7.13, 11.75], [11.32, 6.42, 8.63], [10.44, 3.36, 8.64], [7.61, 3.03, 10.24], [6.68, 6.34, 5.81], [9.68, 5.19, 10.93], [11.25, 9.98, 10.99], [8.93, 8.23, 12.54], [6.77, 5.95, 11.05], [8.79, 8.08, 9.75]]}}, "density": {"method": "The volume that VASP's r²SCAN gave after the learned potential's quench.", "known_error": "Against 31 measured amorphous metals it was 3% high on average, and its root-mean-square error in a change was 9%.", "g_per_cm3": 2.39}, "resistivity": {"method": "Calculated by the Kubo–Greenwood formula, in r²SCAN without spin, by our plane-wave PAW DFT code, at 500 eV on a shifted 3×3×3 mesh. The formula's delta function is broadened to a half-width of 0.1 eV at 1/e of its height. The conductivity is averaged over the axes. The structure is VASP's relaxed one, with no thermal motion, so the temperature enters only by the Fermi function. Spin–orbit coupling, localisation beyond the cell, and a real sample's impurities, voids and surfaces are left out.", "known_error": "It narrowly missed our bar on 93 measured amorphous metals with under 40% of Mn, Fe and Co. It was about 10% low on average, and the root-mean-square error of the logarithm was 26% (32% among films), against 53% for one constant. By a split made afterwards, the 71 that are based on transition metals give 21% against 28%, with 83% of clearly different pairs in the right order, where our bar is 85%. All ten that measure over 300 µΩ cm came out at 0.4 to 0.7 of that. Only one of the 93 held nitrogen, and none was a boride or phosphide of an early transition metal.", "at_300_k_microohm_cm": 126.0, "at_other_broadenings_microohm_cm": {"0.05 eV": 128.0, "0.2 eV": 125.0, "0.4 eV": 132.0}, "notes_on_the_results": {"cautions": ["Among the checked alloys that were calculated at 100 to 200 µΩ cm, one constant did as well as this method (22%), so a small difference from another such alloy may not be real."]}}, "density_of_states": {"method": "Our sums over the same levels, in r²SCAN without spin, by our plane-wave PAW DFT code, each broadened by exp(−x²/s²) with s = 0.15 eV, and counting both spins.", "known_error": "It wasn't checked against measurements. A measured Sommerfeld coefficient is larger than the bare one, by the electrons' coupling to vibrations and spins.", "at_the_fermi_level_per_ev_and_atom": 0.82}, "notes_on_the_results": {"caution": ["Some or all of this alloy's cells have partly unmixed, into domains about as wide as a cell. So the values can depend on the cell's size, and needn't be a uniform glass's."]}, "run_times": ["r²SCAN ground state and Kubo–Greenwood sums in our DFT code (100 atoms): 440 s on 16 vCPUs (AMD EPYC)."]}